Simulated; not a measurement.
{"formula": "CsNaHg2I6", "space_group": "R-3", "property": "Bader charges", "method": {"name": "r²SCAN+rVV10, with Bader's analysis of the density", "program": "our DFT code", "known_error": "In our tests on over 100 crystals, our DFT code's and VASP's mean charges of an element differed by 0.01 e in the median, and by about 0.3 e at most, in perchlorates, where our DFT code's match a calculation with all the electrons."}, "notes": ["A Bader charge is not an oxidation state: in a salt it's usually smaller, and in an alloy it also counts how the atoms share the space.", "Our own script averages the atoms' charges, and gives any maximum of the density on a bond between two like atoms of a non-metal or metalloid to those atoms.", "The values leave out spin–orbit coupling.", "The remaining notes are on the crystal's structure and ground state.", "The gap of a halide in r²SCAN+rVV10 is typically 25 to 35% too narrow, by our tests.", "With spin–orbit coupling a gap in r²SCAN+rVV10 is usually too narrow, so it needn't be nearer the real one than the gap without."], "structure": {"cell": {"a": 7.83, "c": 27.844}, "sites": [["Cs", "3a", 0, 0, 0], ["Na", "3b", 0, 0, 0.5], ["Hg", "6c", 0, 0, 0.2222], ["I", "18f", 0.0073, 0.3516, 0.7693]], "relaxed_in": "r²SCAN+rVV10", "starting_structure": "a calculated one from the Alexandria database"}, "values": {"mean_charges_e": {"Cs": 0.84, "Na": 0.86, "Hg": 0.46, "I": -0.44}, "mean_basin_volumes_Å3": {"Cs": 40.1, "Na": 9.9, "Hg": 29.5, "I": 52.0}}, "ground_state": {"method": "r²SCAN+rVV10", "program": "our DFT code", "energy_above_hull_meV_per_atom": 74, "magnetic_order": "none"}, "notes_on_the_results": {"notes": ["The basins leave out 15% of the cell, where the density is under 0.001 electrons per bohr³.", "The remaining notes are on the crystal's structure and ground state.", "The crystal's relaxation began in space group R3 with 10 atoms in the primitive cell, and ended within 0.03 Å of the higher symmetry of space group R-3."]}, "run_times": {"this_property": ["Our DFT code, r²SCAN+rVV10 single point with Bader charges (10 atoms, 81 k-points): 67 s on 4 vCPUs (Intel Xeon)."]}}